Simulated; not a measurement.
{"series": "On fluorinated bixbyite In₂O₃(111), with 3.4 F per nm², one In atom takes one C₂H₅ after another", "what_changes": "their number", "about": "These values are gathered from the members' own records, and the series may have further members that aren't given here. A pair of members is compared in the methods that have both. The methods disagree on it if two put it in opposite orders, each by more than any stated margin, and it's otherwise too close to tell if one is within that margin. Signs are counted likewise. A percentage is null where the mean size is within the margin. Agreement between methods doesn't show that they're right.", "quantities": [{"quantity": "the energy for the atom to leave with its ligands, in eV", "methods_and_checks": ["A model of a step in thermal atomic layer etching. Materials and reagents are varied systematically, so this pair needn't be a known or workable etch. Each value is the energy of its equation's right side less the left, so a large positive one is a very unfavourable step. What isn't in square brackets is a gas. Each gas is the one written molecule, though some would condense or form dimers, as those of Al and Ga do strongly. Plane-wave PAW DFT, with no zero-point terms. Learned potentials proposed the structures, r²SCAN+rVV10 converged them, and any other method is a single point on those. RPBE has no dispersion term, so can put a state that dispersion binds, as it does a large adsorbed molecule, far too high. This sort missed our check against the temperatures at which chlorosilanes and TiCl₄ begin to etch fluoride powders, which tests only an order. Over 17 cases, the energy of an atom's whole removal from one flat face in r²SCAN+rVV10 put 28 of 38 like pairs (74%) in the measured order, where the mark was 75% and chance gives 50%. Those cases rest on seven slabs, and no other ligand or sort of surface was tested. With two or more ligands on the atom, one search alone can miss a far lower form. "], "members": [{"member": "1", "note": "[In with 1 C₂H₅] → [vacancy] + InF₂(C₂H₅). By a learned potential, the surface with 1 C₂H₅ on its In atom and 1 F fewer is metastable by about 1.8 eV.", "r²SCAN+rVV10": 5.02, "HSE06-D3(BJ)": 4.66, "rev-vdW-DF2": 4.0, "RPBE": 2.14, "ωB97M-V": 5.08}, {"member": "2", "note": "No reliable value was found."}, {"member": "3", "note": "[In with 3 C₂H₅] → [vacancy] + In(C₂H₅)₃. With 3 C₂H₅, the In atom has moved 6.5 Å from its site, and is already partly removed. By a learned potential, the surface with 3 C₂H₅ on its In atom and 3 F fewer is metastable by about 2.9 eV.", "r²SCAN+rVV10": 1.82, "HSE06-D3(BJ)": 1.86, "rev-vdW-DF2": 1.33, "RPBE": -0.17}], "agreement": {"margin": 0.03, "all methods but RPBE": {"on_each_member's_sign": {"agree": 2, "disagree": 0}, "on_each_pair's_order": {"agree": 1, "disagree": 0}}, "all methods": {"on_each_member's_sign": {"agree": 1, "disagree": 1}, "on_each_pair's_order": {"agree": 1, "disagree": 0}}, "HSE06-D3(BJ) against r²SCAN+rVV10": {"on_each_member's_sign": {"agree": 2, "disagree": 0}, "on_each_pair's_order": {"agree": 1, "disagree": 0}, "mean_difference": -0.16, "mean_absolute_difference_as_percent_of_the_mean_size": 5.8, "mean_absolute_difference_in_changes_between_members_as_percent_of_their_mean_size": 12.5}, "rev-vdW-DF2 against r²SCAN+rVV10": {"on_each_member's_sign": {"agree": 2, "disagree": 0}, "on_each_pair's_order": {"agree": 1, "disagree": 0}, "mean_difference": -0.755, "mean_absolute_difference_as_percent_of_the_mean_size": 22.1, "mean_absolute_difference_in_changes_between_members_as_percent_of_their_mean_size": 16.6}, "RPBE against r²SCAN+rVV10": {"on_each_member's_sign": {"agree": 1, "disagree": 1}, "on_each_pair's_order": {"agree": 1, "disagree": 0}, "mean_difference": -2.43, "mean_absolute_difference_as_percent_of_the_mean_size": 71.2, "mean_absolute_difference_in_changes_between_members_as_percent_of_their_mean_size": 27.8}}}, {"quantity": "the energy of the whole removal from this site, in eV", "methods_and_checks": ["A model of a step in thermal atomic layer etching. Materials and reagents are varied systematically, so this pair needn't be a known or workable etch. Each value is the energy of its equation's right side less the left, so a large positive one is a very unfavourable step. What isn't in square brackets is a gas. Each gas is the one written molecule, though some would condense or form dimers, as those of Al and Ga do strongly. Plane-wave PAW DFT, with no zero-point terms. Learned potentials proposed the structures, r²SCAN+rVV10 converged them, and any other method is a single point on those. RPBE has no dispersion term, so can put a state that dispersion binds, as it does a large adsorbed molecule, far too high. This sort missed our check against the temperatures at which chlorosilanes and TiCl₄ begin to etch fluoride powders, which tests only an order. Over 17 cases, the energy of an atom's whole removal from one flat face in r²SCAN+rVV10 put 28 of 38 like pairs (74%) in the measured order, where the mark was 75% and chance gives 50%. Those cases rest on seven slabs, and no other ligand or sort of surface was tested. With two or more ligands on the atom, one search alone can miss a far lower form. "], "members": [{"member": "1", "note": "[surface] + C₂H₆ → [vacancy] + InF₂(C₂H₅) + HF.", "r²SCAN+rVV10": 7.1, "HSE06-D3(BJ)": 6.5, "rev-vdW-DF2": 5.89, "RPBE": 4.32, "ωB97M-V": 7.08}, {"member": "2", "note": "[surface] + 2 C₂H₆ → [vacancy] + InF(C₂H₅)₂ + 2 HF.", "r²SCAN+rVV10": 8.09, "HSE06-D3(BJ)": 7.39, "rev-vdW-DF2": 6.82, "RPBE": 5.36, "ωB97M-V": 8.02}, {"member": "3", "note": "[surface] + 3 C₂H₆ → [vacancy] + In(C₂H₅)₃ + 3 HF.", "r²SCAN+rVV10": 9.6, "HSE06-D3(BJ)": 8.71, "rev-vdW-DF2": 8.26, "RPBE": 6.82, "ωB97M-V": 9.38}], "agreement": {"margin": 0.03, "all methods but RPBE": {"on_each_member's_sign": {"agree": 3, "disagree": 0}, "on_each_pair's_order": {"agree": 3, "disagree": 0}}, "all methods": {"on_each_member's_sign": {"agree": 3, "disagree": 0}, "on_each_pair's_order": {"agree": 3, "disagree": 0}}, "HSE06-D3(BJ) against r²SCAN+rVV10": {"on_each_member's_sign": {"agree": 3, "disagree": 0}, "on_each_pair's_order": {"agree": 3, "disagree": 0}, "mean_difference": -0.73, "mean_absolute_difference_as_percent_of_the_mean_size": 8.8, "mean_absolute_difference_in_changes_between_members_as_percent_of_their_mean_size": 11.6}, "rev-vdW-DF2 against r²SCAN+rVV10": {"on_each_member's_sign": {"agree": 3, "disagree": 0}, "on_each_pair's_order": {"agree": 3, "disagree": 0}, "mean_difference": -1.27, "mean_absolute_difference_as_percent_of_the_mean_size": 15.4, "mean_absolute_difference_in_changes_between_members_as_percent_of_their_mean_size": 5.2}, "ωB97M-V against r²SCAN+rVV10": {"on_each_member's_sign": {"agree": 3, "disagree": 0}, "on_each_pair's_order": {"agree": 3, "disagree": 0}, "mean_difference": -0.103, "mean_absolute_difference_as_percent_of_the_mean_size": 1.3, "mean_absolute_difference_in_changes_between_members_as_percent_of_their_mean_size": 8.0}, "RPBE against r²SCAN+rVV10": {"on_each_member's_sign": {"agree": 3, "disagree": 0}, "on_each_pair's_order": {"agree": 3, "disagree": 0}, "mean_difference": -2.76, "mean_absolute_difference_as_percent_of_the_mean_size": 33.4, "mean_absolute_difference_in_changes_between_members_as_percent_of_their_mean_size": 2.0}}}, {"quantity": "the energy of the whole removal from this site by that reagent, in eV", "methods_and_checks": ["A model of a step in thermal atomic layer etching. Materials and reagents are varied systematically, so this pair needn't be a known or workable etch. Each value is the energy of its equation's right side less the left, so a large positive one is a very unfavourable step. What isn't in square brackets is a gas. Each gas is the one written molecule, though some would condense or form dimers, as those of Al and Ga do strongly. Plane-wave PAW DFT, with no zero-point terms. Learned potentials proposed the structures, r²SCAN+rVV10 converged them, and any other method is a single point on those. RPBE has no dispersion term, so can put a state that dispersion binds, as it does a large adsorbed molecule, far too high. This sort missed our check against the temperatures at which chlorosilanes and TiCl₄ begin to etch fluoride powders, which tests only an order. Over 17 cases, the energy of an atom's whole removal from one flat face in r²SCAN+rVV10 put 28 of 38 like pairs (74%) in the measured order, where the mark was 75% and chance gives 50%. Those cases rest on seven slabs, and no other ligand or sort of surface was tested. With two or more ligands on the atom, one search alone can miss a far lower form. "], "members": [{"member": "1", "note": "[surface] + Zn(C₂H₅)₂ → [vacancy] + InF₂(C₂H₅) + ZnF(C₂H₅).", "r²SCAN+rVV10": 5.79, "HSE06-D3(BJ)": 5.29, "rev-vdW-DF2": 4.62, "RPBE": 3.04, "ωB97M-V": 5.82}, {"member": "2", "note": "[surface] + 2 Zn(C₂H₅)₂ → [vacancy] + InF(C₂H₅)₂ + 2 ZnF(C₂H₅).", "r²SCAN+rVV10": 5.46, "HSE06-D3(BJ)": 4.95, "rev-vdW-DF2": 4.29, "RPBE": 2.79, "ωB97M-V": 5.49}, {"member": "3", "note": "[surface] + 3 Zn(C₂H₅)₂ → [vacancy] + In(C₂H₅)₃ + 3 ZnF(C₂H₅).", "r²SCAN+rVV10": 5.64, "HSE06-D3(BJ)": 5.05, "rev-vdW-DF2": 4.46, "RPBE": 2.98, "ωB97M-V": 5.59}], "agreement": {"margin": 0.03, "all methods but RPBE": {"on_each_member's_sign": {"agree": 3, "disagree": 0}, "on_each_pair's_order": {"agree": 3, "disagree": 0}}, "all methods": {"on_each_member's_sign": {"agree": 3, "disagree": 0}, "on_each_pair's_order": {"agree": 3, "disagree": 0}}, "HSE06-D3(BJ) against r²SCAN+rVV10": {"on_each_member's_sign": {"agree": 3, "disagree": 0}, "on_each_pair's_order": {"agree": 3, "disagree": 0}, "mean_difference": -0.533, "mean_absolute_difference_as_percent_of_the_mean_size": 9.5, "mean_absolute_difference_in_changes_between_members_as_percent_of_their_mean_size": 27.3}, "rev-vdW-DF2 against r²SCAN+rVV10": {"on_each_member's_sign": {"agree": 3, "disagree": 0}, "on_each_pair's_order": {"agree": 3, "disagree": 0}, "mean_difference": -1.17, "mean_absolute_difference_as_percent_of_the_mean_size": 20.8, "mean_absolute_difference_in_changes_between_members_as_percent_of_their_mean_size": 3.0}, "ωB97M-V against r²SCAN+rVV10": {"on_each_member's_sign": {"agree": 3, "disagree": 0}, "on_each_pair's_order": {"agree": 3, "disagree": 0}, "mean_difference": 0.00333, "mean_absolute_difference_as_percent_of_the_mean_size": 0.7, "mean_absolute_difference_in_changes_between_members_as_percent_of_their_mean_size": 24.2}, "RPBE against r²SCAN+rVV10": {"on_each_member's_sign": {"agree": 3, "disagree": 0}, "on_each_pair's_order": {"agree": 3, "disagree": 0}, "mean_difference": -2.69, "mean_absolute_difference_as_percent_of_the_mean_size": 47.8, "mean_absolute_difference_in_changes_between_members_as_percent_of_their_mean_size": 27.3}}}]}